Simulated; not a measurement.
{"formula": "Zr2GaSi", "space_group": "P2_1/m", "property": "relaxed structure and formation energy", "method": {"name": "r²SCAN", "program": "dft", "known_error": "On alloys and other crystals with few anions or none in our tests, it missed measured formation enthalpies by 0.05 eV per atom and volumes by 1.5% on average. Its competing phases and elements may have used any of our builds. Put on one zero, their energies agreed within 0.13 meV per atom in nine of ten, but about one magnetic run in fifty ended in another state."}, "notes": ["A learned potential took the relaxation's first steps, and DFT finished it. No distortion of lower symmetry was looked for, except any that an order of spins or orbitals brings, so the crystal may be unstable against one.", "The hull is built from a list of measured and predicted phases of these elements, in the same method. Most of those were relaxed by a learned potential and then loosely by DFT, which in a few left the potential's cell as it was.", "In our tests the cohesive energies of 22 transition metals missed by 0.4 eV per atom on average, and a compound carries its elements' errors in proportion.", "The states at the Fermi level are averaged over about 0.1 eV.", "A label such as Zr1 counts that element's sites, in the structure's order.", "The formation energy is relative to ω-Zr (lower in r²SCAN than its usual form), α-Ga and diamond Si.", "Our list of phases has no other structure of this formula, so none was compared."], "values": {"formation_energy_eV_per_atom": -0.883, "energy_above_hull_meV_per_atom": 0, "cohesive_energy_eV_per_atom": 5.61, "band_gap_eV": 0.0, "states_at_fermi_level_per_eV_per_atom": 0.4, "unenhanced_sommerfeld_coefficient_mJ_per_K2_per_mol_of_atoms": 0.94, "density_g_per_cm3": 6.31, "volume_Å3_per_atom": 18.44, "magnetic_order": "none", "dimensions_of_bonding": 3, "is_polar": false, "nearest_neighbours_Å": {"Ga–Si": 2.51, "Zr–Si": 2.75}, "neighbours": {"Zr1": "3 Si (2 at 2.75 and 1 at 2.96 Å), 4 Ga (1 at 2.78, 2 at 2.80 and 1 at 2.95 Å) and 6 Zr (2 at 3.41, 2 at 3.45 and 2 at 3.55 Å)", "Zr2": "4 Si (2 at 2.75, 1 at 2.78 and 1 at 2.99 Å), 3 Ga (2 at 2.80 and 1 at 2.97 Å) and 6 Zr (2 at 3.39, 2 at 3.45 and 2 at 3.49 Å)", "Ga": "2 Si at 2.51 Å (98° apart) and 7 Zr at 2.78 to 2.97 Å", "Si": "2 Ga at 2.51 Å and 7 Zr at 2.75 to 2.99 Å"}, "shortest_distances_of_other_pairs_Å": {"Ga–Ga": 3.8, "Si–Si": 3.8}, "lowest_mixture_of_other_formulas": [{"formula": "ZrGa", "space_group": "I4_1/amd", "share_of_atoms": 0.5, "formation_energy_eV_per_atom": -0.724, "structure_is_from": "the Materials Project"}, {"formula": "ZrSi", "space_group": "Cmcm", "share_of_atoms": 0.5, "formation_energy_eV_per_atom": -0.98, "structure_is_from": "the Materials Project"}], "energy_above_that_mixture_meV_per_atom": -31}, "structure": {"cell": {"a": 5.399, "b": 3.798, "c": 7.659, "beta": 110.11}, "sites": [["Zr", "2e", 0.2047, 0.25, 0.424], ["Zr", "2e", 0.7231, 0.25, 0.9322], ["Ga", "2e", 0.6232, 0.25, 0.2907], ["Si", "2e", 0.1335, 0.25, 0.7909]], "relaxed_in": "r²SCAN", "before_relaxation": {"source": "a calculated one from the Alexandria database", "space_group": "P2_1/m", "cell": {"a": 5.42, "b": 3.821, "c": 7.675, "beta": 110.18}, "sites": [["Zr", "2e", 0.2029, 0.25, 0.4235], ["Zr", "2e", 0.7239, 0.25, 0.9325], ["Ga", "2e", 0.6212, 0.25, 0.2914], ["Si", "2e", 0.1333, 0.25, 0.7915]]}}, "notes_on_the_results": {"notes": ["The relaxed crystal is itself among the listed phases, one from Alexandria.", "No lower state came from starting with parallel spins."]}, "run_times": {"relaxation_and_ground_state": ["The learned potential PET-MAD, first guess at the structure, which DFT may not use (8 atoms): 12 s on 4 vCPUs (AMD EPYC).", "r²SCAN single point, 4 runs (8 atoms): from 11 s (240 k-points, light settings) to 20 s (240 k-points, spin-polarised, light settings) on 4 vCPUs (AMD EPYC), summing to 62 s.", "r²SCAN single point (8 atoms, 630 k-points): 9 s on 16 vCPUs (AMD EPYC).", "r²SCAN relaxation, 2 runs (8 atoms): 9 s (240 k-points, 6 steps) and 11 s (630 k-points, 4 steps) on 16 vCPUs (AMD EPYC).", "r²SCAN single point with band energies (8 atoms, 288 k-points, bands at 420 k-points): 11 s on 16 vCPUs (AMD EPYC).", "Together these used 16 vCPU-minutes."]}}